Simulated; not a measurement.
{"formula": "Cs2CuZnCl6", "space_group": "I4/mmm", "property": "electric field gradients and quadrupole couplings", "method": {"name": "r²SCAN+U+rVV10 (U = 3 eV on Cu)", "program": "dft", "known_error": "In our tests on 74 crystals, none a known magnet or with a U, 83 quadrupole couplings lay typically 10% from the measured ones, but small ones can be far off, and in four salts with nearly degenerate d orbitals Fe's Mössbauer splittings were mostly 1.6 to 3 times too large."}, "notes": ["The gradients are for atoms at rest. Vzz is the tensor's principal value of largest size. A coupling is the size of eQVzz/h, for the isotope's tabulated quadrupole moment Q (Stone, IAEA, INDC(NDS)-0833, 2021). A site's number counts its element's sites in the structure's order.", "The gradients are those of the magnetic state, whose order, uneven filling of the orbitals or slight distortion can give a site a gradient or an asymmetry that the structure's symmetry forbids. Where it makes a site's atoms differ, the largest is given. An NQR line leaves out the hyperfine field of that order, which would split it.", "The remaining notes are on the crystal's structure and ground state.", "In our tests on five chlorides and bromides, the gap in r²SCAN with a U was up to 1.5 eV too narrow.", "r²SCAN+U+rVV10 can choose the wrong magnetic order, or give one to a crystal that really has none."], "caution": "The crystal's structure or ground state is in some doubt; see the notes after the results.", "structure": {"cell": {"a": 7.056, "c": 10.364}, "sites": [["Cs", "4d", 0, 0.5, 0.25], ["Cu", "2a", 0, 0, 0], ["Zn", "2b", 0, 0, 0.5], ["Cl", "4e", 0, 0, 0.2867], ["Cl", "8h", 0.2304, 0.2304, 0]], "relaxed_in": "r²SCAN+U+rVV10 (U = 3 eV on Cu)", "starting_structure": "a calculated one from the Alexandria database"}, "values": {"sites": {"Cs": {"Vzz_1e21_V_per_m2": -0.46, "asymmetry": 0.02, "isotope": "133Cs", "quadrupole_coupling_size_MHz": 0.039, "highest_NQR_line_MHz": 0.008}, "Cu": {"Vzz_1e21_V_per_m2": -11.8, "asymmetry": 0.0, "Vzz_axis": "along c", "isotope": "63Cu", "quadrupole_coupling_size_MHz": 62.9, "highest_NQR_line_MHz": 31.4}, "Zn": {"Vzz_1e21_V_per_m2": -11.6, "asymmetry": 0.0, "isotope": "67Zn", "quadrupole_coupling_size_MHz": 34.3, "highest_NQR_line_MHz": 10.3}, "Cl1": {"Vzz_1e21_V_per_m2": 15.3, "asymmetry": 0.0, "isotope": "35Cl", "quadrupole_coupling_size_MHz": 30.2, "highest_NQR_line_MHz": 15.1}, "Cl2": {"Vzz_1e21_V_per_m2": 16.7, "asymmetry": 0.12, "isotope": "35Cl", "quadrupole_coupling_size_MHz": 32.9, "highest_NQR_line_MHz": 16.5}}}, "ground_state": {"method": "r²SCAN+U+rVV10", "program": "dft", "energy_above_hull_meV_per_atom": 30, "magnetic_order": "antiferromagnetic"}, "notes_on_the_results": {"notes": ["By Löwdin's projections, Cu's d orbitals hold 9.43 electrons, and dxy + dx²−y² − (dxz + dyz)/2 − dz² is −0.51, with z along the axis of Vzz. These counts move charge from anions to cations, so they compare only between sites with like neighbours, and to about 0.03 electron. A positive imbalance makes Vzz more positive, but uneven p orbitals, which aren't counted, often outweigh it.", "The remaining notes are on the crystal's structure and ground state.", "The electrons with a U may settle in several states, and this is the lowest that a search found in this cell."]}, "run_times": {"this_property": ["r²SCAN+U+rVV10 single point with electric field gradients (20 atoms, 108 k-points, spin-polarised): 47 s on 16 vCPUs (Intel Xeon).", "r²SCAN+U+rVV10 single point (20 atoms, 108 k-points, spin-polarised): 58 s on 16 vCPUs (Intel Xeon).", "Together these used 28 vCPU-minutes."]}}